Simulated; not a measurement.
{"formula": "ZnFeSnO4", "space_group": "P4_122", "property": "electric field gradients and quadrupole couplings", "method": {"name": "r²SCAN+U (U = 2.5 eV on Fe)", "program": "dft", "known_error": "In our tests on 74 crystals, none a known magnet or with a U, 83 quadrupole couplings lay typically 10% from the measured ones, but small ones can be far off, and in four salts with nearly degenerate d orbitals Fe's Mössbauer splittings were mostly 1.6 to 3 times too large."}, "notes": ["The gradients are for atoms at rest. Vzz is the tensor's principal value of largest size. A coupling is the size of eQVzz/h, for the isotope's tabulated quadrupole moment Q (Stone, IAEA, INDC(NDS)-0833, 2021). A site's number counts its element's sites in the structure's order.", "Spin–orbit coupling is left out, which can move the gradients at and beside Sn. In our tests it moved some heavy elements' by next to nothing, and Bi's in Bi₂Se₃ by over half.", "The gradients are those of the magnetic state, whose order, uneven filling of the orbitals or slight distortion can give a site a gradient or an asymmetry that the structure's symmetry forbids. Where it makes a site's atoms differ, the largest is given. An NQR line leaves out the hyperfine field of that order, which would split it.", "The remaining notes are on the crystal's structure and ground state.", "In our tests on oxides, the gap in r²SCAN with a U missed measured ones by 0.5 eV on average, and was about as often too wide as too narrow.", "r²SCAN+U can choose the wrong magnetic order, or give one to a crystal that really has none."], "caution": "Some of these results are doubtful; see the notes after them.", "values": {"sites": {"Zn": {"Vzz_1e21_V_per_m2": 1.81, "asymmetry": 0.53, "Vzz_axis": "at right angles to c", "isotope": "67Zn", "quadrupole_coupling_size_MHz": 5.34, "highest_NQR_line_MHz": 1.53}, "Fe": {"Vzz_1e21_V_per_m2": 18.0, "asymmetry": 0.18}, "Sn": {"Vzz_1e21_V_per_m2": -3.58, "asymmetry": 0.65}, "O1": {"Vzz_1e21_V_per_m2": 3.51, "asymmetry": 0.84, "isotope": "17O", "quadrupole_coupling_size_MHz": 2.17, "highest_NQR_line_MHz": 0.59}, "O2": {"Vzz_1e21_V_per_m2": -3.85, "asymmetry": 0.23, "isotope": "17O", "quadrupole_coupling_size_MHz": 2.38, "highest_NQR_line_MHz": 0.707}}}, "structure": {"cell": {"a": 6.215, "c": 8.613}, "sites": [["Zn", "4a", 0, 0.2319, 0], ["Fe", "4c", 0.2435, 0.2435, 0.375], ["Sn", "4b", 0.5, 0.2404, 0], ["O", "8d", 0.0189, 0.2572, 0.7565], ["O", "8d", 0.2579, 0.476, 0.9905]], "relaxed_in": "r²SCAN+U (U = 2.5 eV on Fe)", "starting_structure": "a calculated one from the Open Quantum Materials Database"}, "ground_state": {"method": "r²SCAN+U", "program": "dft", "energy_above_hull_meV_per_atom": 19, "magnetic_order": "antiferromagnetic"}, "notes_on_the_results": {"notes": ["Where the asymmetry is near 1, Vzz's sign and axis say little.", "The remaining notes are on the crystal's structure and ground state.", "The lowest calculated mixture of competing phases rests on the fitted energy of Fe, with which that metal's compounds are usually off by 0.1 eV for each of its atoms, and seldom by over 0.3. Alloys and other metal-rich compounds of Fe are left out in r²SCAN+U, and one of them might lower the mixture.", "The electrons with a U may settle in several states, and this is the lowest that a search found in this cell."]}, "run_times": {"this_property": ["r²SCAN+U single point with electric field gradients (28 atoms, 180 k-points, spin-polarised): 3.4 min on 16 vCPUs (Intel Xeon)."]}}